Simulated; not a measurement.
{"material": "amorphous Hf₀.₆P₀.₄O₂.₂ on GaN", "family": "amorphous insulators on GaN and silicon carbide", "design": {"channel": "GaN", "host": "Hf", "guest": "P", "share": 0.4, "nitrogen": 0}, "what": "one periodic stack of amorphous Hf₀.₆P₀.₄O₂.₂ and GaN(0001), with two interfaces", "formula": "Ga120Hf21H18N120O86P14", "method": "Quenched from the melt with the learned potential PET-MAD, and partly relaxed in r²SCAN with the channel's inner planes held. The barriers use this stack's line-up, HSE06 edges for the channel, and dielectric-dependent PBE0 edges for the vibrating glass. The channel is two mirrored halves, whose backs are capped with hydrogen and face each other across a gap.", "check_against_measurements": {"summary": "Barriers for holes were compared with 18 photoemission values from three groups, mostly of simple oxides on GaN. A change of insulator within one group's values was 0.63 eV off, against 1.03 eV for predicting no change, but among the metal oxides alone it was hardly better than predicting no change. Barriers for electrons failed the same check (1.6 eV off, no better than no change), and oxynitrides, the interface's own dipole and the other properties are unchecked.", "properties": {"barrier for holes": {"bar": "missed, with an error in a change of 0.63 eV, where 0.5 was allowed and predicting no change gives 1.03", "least_change_taken_as_resolved": "0.65 eV"}}, "failed": {"barrier for electrons": "an error in a change of 1.63 eV, against a bar of 0.50 and 1.60 for predicting no change"}}, "known_limit": "Against 12 measured cases on GaN and SiC, ten of this method's conduction edges were within about 0.8 eV, as often high as low. MgO's was about 3 eV too low, and that of an oxide of Al and Ti 1.5 eV too high. So a change in the barrier for electrons between insulators was no better than predicting none.", "caveats": ["By our own rule, a cell is partly crystallised if its cations' strongest Bragg peak is over half a perfect crystal's. Glassy ones have 0.15 to 0.4 of it, and some lie between.", "The hybrid's gaps of these glasses can miss those of real films by about 2 eV either way. Silica's is 9.9 eV against a measured 8.9 (Afanas'ev and Stesmans, 2000), and MgO's barriers on GaN are 2.3 eV for holes and 0.1 for electrons, against a measured 1.2 and 2.8 (Supardan and colleagues, 2019)."], "against_photoemission": "This very pair wasn't compared. In the check's HfO₂ on GaN, the barrier for holes is 0.31 eV above the median of 2 series of measurements (whose values span 1.3 eV). This design may miss by another amount.", "quench_ps": 13.8, "partly_crystallised": false, "strongest_bragg_peak_of_the_cations": 0.216, "barriers_ev": {"electrons": 2.74, "holes": 1.679}, "r2scan_gap_at_one_k_point_ev": 1.992, "largest_force_left_ev_angstrom": 0.054, "structure_from_learned_potential": {"lattice_angstrom": [[9.567, 5.524, 0.0], [-9.567, 5.524, 0.0], [0.0, 0.0, 48.354]], "sites_fractional": [["Ga", 0.0055, 0.5203, 0.5797], ["Ga", 0.1569, 0.8178, 0.5777], ["Ga", 0.003, 0.9897, 0.5789], ["Ga", 0.1521, 0.3228, 0.5809], ["Ga", 0.3254, 0.6524, 0.5778], ["Ga", 0.3292, 0.1686, 0.5822], ["Ga", 0.4938, 0.5024, 0.5807], ["Ga", 0.6657, 0.8315, 0.5805], ["Ga", 0.4868, 0.9894, 0.582], ["Ga", 0.6684, 0.3312, 0.5811], ["Ga", 0.8235, 0.6641, 0.5777], ["Ga", 0.8263, 0.1625, 0.5823], ["N", 0.1735, 0.6648, 0.5629], ["N", 0.3236, 0.9968, 0.5686], ["N", 0.1634, 0.162, 0.5665], ["N", 0.3233, 0.4843, 0.5659], ["N", 0.4952, 0.8265, 0.5682], ["N", 0.5015, 0.3354, 0.5693], ["N", 0.6569, 0.6647, 0.566], ["N", 0.836, 0.9996, 0.5684], ["N", 0.6567, 0.1577, 0.5683], ["N", 0.8297, 0.4985, 0.5668], ["N", 0.9948, 0.825, 0.5645], ["N", 0.9896, 0.3378, 0.5693], ["Ga", 0.1674, 0.6662, 0.5243], ["Ga", 0.3323, 0.0002, 0.5273], ["Ga", 0.1669, 0.1664, 0.5266], ["Ga", 0.3321, 0.4973, 0.5261], ["Ga", 0.4994, 0.8327, 0.527], ["Ga", 0.5004, 0.3339, 0.5276], ["Ga", 0.665, 0.6665, 0.5261], ["Ga", 0.8341, 0.0003, 0.5272], ["Ga", 0.6654, 0.1653, 0.5274], ["Ga", 0.8331, 0.4995, 0.5264], ["Ga", 0.9996, 0.8328, 0.5252], ["Ga", 0.9986, 0.3341, 0.5276], ["N", 0.0, 0.5, 0.5133], ["N", 0.1667, 0.8333, 0.5133], ["N", 0.0, 0.0, 0.5133], ["N", 0.1667, 0.3333, 0.5133], ["N", 0.3333, 0.6667, 0.5133], ["N", 0.3333, 0.1667, 0.5133], ["N", 0.5, 0.5, 0.5133], ["N", 0.6667, 0.8333, 0.5133], ["N", 0.5, 0.0, 0.5133], ["N", 0.6667, 0.3333, 0.5133], ["N", 0.8333, 0.6667, 0.5133], ["N", 0.8333, 0.1667, 0.5133], ["Ga", 0.0, 0.5, 0.4728], ["Ga", 0.1667, 0.8333, 0.4728], ["Ga", 0.0, 0.0, 0.4728], ["Ga", 0.1667, 0.3333, 0.4728], ["Ga", 0.3333, 0.6667, 0.4728], ["Ga", 0.3333, 0.1667, 0.4728], ["Ga", 0.5, 0.5, 0.4728], ["Ga", 0.6667, 0.8333, 0.4728], ["Ga", 0.5, 0.0, 0.4728], ["Ga", 0.6667, 0.3333, 0.4728], ["Ga", 0.8333, 0.6667, 0.4728], ["Ga", 0.8333, 0.1667, 0.4728], ["N", 0.1667, 0.6667, 0.4596], ["N", 0.3333, 1.0, 0.4596], ["N", 0.1667, 0.1667, 0.4596], ["N", 0.3333, 0.5, 0.4596], ["N", 0.5, 0.8333, 0.4596], ["N", 0.5, 0.3333, 0.4596], ["N", 0.6667, 0.6667, 0.4596], ["N", 0.8333, 1.0, 0.4596], ["N", 0.6667, 0.1667, 0.4596], ["N", 0.8333, 0.5, 0.4596], ["N", 0.0, 0.8333, 0.4596], ["N", 1.0, 0.3333, 0.4596], ["Ga", 0.1667, 0.6667, 0.4191], ["Ga", 0.3333, 1.0, 0.4191], ["Ga", 0.1667, 0.1667, 0.4191], ["Ga", 0.3333, 0.5, 0.4191], ["Ga", 0.5, 0.8333, 0.4191], ["Ga", 0.5, 0.3333, 0.4191], ["Ga", 0.6667, 0.6667, 0.4191], ["Ga", 0.8333, 1.0, 0.4191], ["Ga", 0.6667, 0.1667, 0.4191], ["Ga", 0.8333, 0.5, 0.4191], ["Ga", 0.0, 0.8333, 0.4191], ["Ga", 1.0, 0.3333, 0.4191], ["N", 0.0, 0.5, 0.4059], ["N", 0.1667, 0.8333, 0.4059], ["N", 0.0, 0.0, 0.4059], ["N", 0.1667, 0.3333, 0.4059], ["N", 0.3333, 0.6667, 0.4059], ["N", 0.3333, 0.1667, 0.4059], ["N", 0.5, 0.5, 0.4059], ["N", 0.6667, 0.8333, 0.4059], ["N", 0.5, 0.0, 0.4059], ["N", 0.6667, 0.3333, 0.4059], ["N", 0.8333, 0.6667, 0.4059], ["N", 0.8333, 0.1667, 0.4059], ["Ga", 0.0, 0.5, 0.3654], ["Ga", 0.1667, 0.8333, 0.3654], ["Ga", 0.0, 0.0, 0.3654], ["Ga", 0.1667, 0.3333, 0.3654], ["Ga", 0.3333, 0.6667, 0.3654], ["Ga", 0.3333, 0.1667, 0.3654], ["Ga", 0.5, 0.5, 0.3654], ["Ga", 0.6667, 0.8333, 0.3654], ["Ga", 0.5, 0.0, 0.3654], ["Ga", 0.6667, 0.3333, 0.3654], ["Ga", 0.8333, 0.6667, 0.3654], ["Ga", 0.8333, 0.1667, 0.3654], ["N", 0.1667, 0.6667, 0.3522], ["N", 0.3333, 1.0, 0.3522], ["N", 0.1667, 0.1667, 0.3522], ["N", 0.3333, 0.5, 0.3522], ["N", 0.5, 0.8333, 0.3522], ["N", 0.5, 0.3333, 0.3522], ["N", 0.6667, 0.6667, 0.3522], ["N", 0.8333, 1.0, 0.3522], ["N", 0.6667, 0.1667, 0.3522], ["N", 0.8333, 0.5, 0.3522], ["N", 0.0, 0.8333, 0.3522], ["N", 1.0, 0.3333, 0.3522], ["H", 0.3333, 1.0, 0.3311], ["H", 0.1667, 0.1667, 0.3311], ["H", 0.3333, 0.5, 0.3311], ["H", 0.5, 0.8333, 0.3311], ["H", 0.6667, 0.6667, 0.3311], ["H", 0.6667, 0.1667, 0.3311], ["H", 0.8333, 0.5, 0.3311], ["H", 0.0, 0.8333, 0.3311], ["H", 1.0, 0.3333, 0.3311], ["Ga", 0.0016, 0.5015, 0.0017], ["Ga", 0.167, 0.8344, 0.0024], ["Ga", 0.0026, 0.0056, 0.9974], ["Ga", 0.1763, 0.337, 0.9989], ["Ga", 0.3305, 0.6711, 0.0013], ["Ga", 0.3323, 0.164, 0.9997], ["Ga", 0.5028, 0.5061, 0.003], ["Ga", 0.6675, 0.8316, 0.0013], ["Ga", 0.5047, 0.9991, 0.0005], ["Ga", 0.6639, 0.3301, 0.9987], ["Ga", 0.831, 0.6631, 0.9989], ["Ga", 0.8363, 0.1689, 0.9994], ["N", 0.1649, 0.6674, 0.0158], ["N", 0.3368, 0.9996, 0.0138], ["N", 0.1681, 0.1681, 0.0126], ["N", 0.3341, 0.5052, 0.0137], ["N", 0.4997, 0.8325, 0.014], ["N", 0.4986, 0.334, 0.0129], ["N", 0.6703, 0.6682, 0.0146], ["N", 0.8371, 0.002, 0.013], ["N", 0.6689, 0.1687, 0.0133], ["N", 0.831, 0.4958, 0.013], ["N", 0.9971, 0.8355, 0.0116], ["N", 0.0068, 0.3346, 0.0119], ["Ga", 0.1666, 0.6667, 0.0548], ["Ga", 0.3343, 0.0001, 0.0539], ["Ga", 0.1665, 0.1665, 0.0531], ["Ga", 0.3327, 0.5005, 0.054], ["Ga", 0.4999, 0.8334, 0.054], ["Ga", 0.5, 0.3327, 0.0534], ["Ga", 0.6679, 0.6674, 0.0543], ["Ga", 0.8347, 0.0006, 0.0532], ["Ga", 0.6673, 0.1673, 0.0535], ["Ga", 0.8325, 0.4993, 0.0533], ["Ga", 0.9987, 0.834, 0.0529], ["Ga", 0.0011, 0.3331, 0.0531], ["N", 0.0, 0.5, 0.0669], ["N", 0.1667, 0.8333, 0.0669], ["N", 0.0, 0.0, 0.0669], ["N", 0.1667, 0.3333, 0.0669], ["N", 0.3333, 0.6667, 0.0669], ["N", 0.3333, 0.1667, 0.0669], ["N", 0.5, 0.5, 0.0669], ["N", 0.6667, 0.8333, 0.0669], ["N", 0.5, 0.0, 0.0669], ["N", 0.6667, 0.3333, 0.0669], ["N", 0.8333, 0.6667, 0.0669], ["N", 0.8333, 0.1667, 0.0669], ["Ga", 0.0, 0.5, 0.1074], ["Ga", 0.1667, 0.8333, 0.1074], ["Ga", 0.0, 0.0, 0.1074], ["Ga", 0.1667, 0.3333, 0.1074], ["Ga", 0.3333, 0.6667, 0.1074], ["Ga", 0.3333, 0.1667, 0.1074], ["Ga", 0.5, 0.5, 0.1074], ["Ga", 0.6667, 0.8333, 0.1074], ["Ga", 0.5, 0.0, 0.1074], ["Ga", 0.6667, 0.3333, 0.1074], ["Ga", 0.8333, 0.6667, 0.1074], ["Ga", 0.8333, 0.1667, 0.1074], ["N", 0.1667, 0.6667, 0.1207], ["N", 0.3333, 1.0, 0.1207], ["N", 0.1667, 0.1667, 0.1207], ["N", 0.3333, 0.5, 0.1207], ["N", 0.5, 0.8333, 0.1207], ["N", 0.5, 0.3333, 0.1207], ["N", 0.6667, 0.6667, 0.1207], ["N", 0.8333, 1.0, 0.1207], ["N", 0.6667, 0.1667, 0.1207], ["N", 0.8333, 0.5, 0.1207], ["N", 0.0, 0.8333, 0.1207], ["N", 1.0, 0.3333, 0.1207], ["Ga", 0.1667, 0.6667, 0.1611], ["Ga", 0.3333, 1.0, 0.1611], ["Ga", 0.1667, 0.1667, 0.1611], ["Ga", 0.3333, 0.5, 0.1611], ["Ga", 0.5, 0.8333, 0.1611], ["Ga", 0.5, 0.3333, 0.1611], ["Ga", 0.6667, 0.6667, 0.1611], ["Ga", 0.8333, 1.0, 0.1611], ["Ga", 0.6667, 0.1667, 0.1611], ["Ga", 0.8333, 0.5, 0.1611], ["Ga", 0.0, 0.8333, 0.1611], ["Ga", 1.0, 0.3333, 0.1611], ["N", 0.0, 0.5, 0.1744], ["N", 0.1667, 0.8333, 0.1744], ["N", 0.0, 0.0, 0.1744], ["N", 0.1667, 0.3333, 0.1744], ["N", 0.3333, 0.6667, 0.1744], ["N", 0.3333, 0.1667, 0.1744], ["N", 0.5, 0.5, 0.1744], ["N", 0.6667, 0.8333, 0.1744], ["N", 0.5, 0.0, 0.1744], ["N", 0.6667, 0.3333, 0.1744], ["N", 0.8333, 0.6667, 0.1744], ["N", 0.8333, 0.1667, 0.1744], ["Ga", 0.0, 0.5, 0.2148], ["Ga", 0.1667, 0.8333, 0.2148], ["Ga", 0.0, 0.0, 0.2148], ["Ga", 0.1667, 0.3333, 0.2148], ["Ga", 0.3333, 0.6667, 0.2148], ["Ga", 0.3333, 0.1667, 0.2148], ["Ga", 0.5, 0.5, 0.2148], ["Ga", 0.6667, 0.8333, 0.2148], ["Ga", 0.5, 0.0, 0.2148], ["Ga", 0.6667, 0.3333, 0.2148], ["Ga", 0.8333, 0.6667, 0.2148], ["Ga", 0.8333, 0.1667, 0.2148], ["N", 0.1667, 0.6667, 0.2281], ["N", 0.3333, 1.0, 0.2281], ["N", 0.1667, 0.1667, 0.2281], ["N", 0.3333, 0.5, 0.2281], ["N", 0.5, 0.8333, 0.2281], ["N", 0.5, 0.3333, 0.2281], ["N", 0.6667, 0.6667, 0.2281], ["N", 0.8333, 1.0, 0.2281], ["N", 0.6667, 0.1667, 0.2281], ["N", 0.8333, 0.5, 0.2281], ["N", 0.0, 0.8333, 0.2281], ["N", 1.0, 0.3333, 0.2281], ["H", 0.3333, 1.0, 0.2492], ["H", 0.1667, 0.1667, 0.2492], ["H", 0.3333, 0.5, 0.2492], ["H", 0.5, 0.8333, 0.2492], ["H", 0.6667, 0.6667, 0.2492], ["H", 0.6667, 0.1667, 0.2492], ["H", 0.8333, 0.5, 0.2492], ["H", 0.0, 0.8333, 0.2492], ["H", 1.0, 0.3333, 0.2492], ["O", 0.0396, 0.9459, 0.6166], ["O", 0.6175, 0.951, 0.6606], ["O", 0.1848, 0.8281, 0.6618], ["Hf", 0.0579, 0.1009, 0.64], ["O", 0.7865, 0.549, 0.9069], ["O", 0.0945, 0.1345, 0.9075], ["O", 0.7188, 0.3303, 0.6181], ["Hf", 0.7052, 0.9926, 0.9424], ["O", 0.2547, 0.6269, 0.7651], ["P", 0.7272, 0.9809, 0.6374], ["O", 0.8574, 0.0071, 0.6544], ["O", 0.7882, 0.6175, 0.9627], ["Hf", 0.7981, 0.5463, 0.8591], ["Hf", 0.0127, 0.8559, 0.8411], ["O", 0.2934, 0.6811, 0.9636], ["O", 0.466, 0.5197, 0.8563], ["O", 0.2708, 0.3105, 0.8327], ["Hf", 0.6179, 0.2464, 0.8267], ["O", 0.7487, 0.9351, 0.7963], ["P", 0.8277, 0.7133, 0.7019], ["O", 0.5976, 0.4134, 0.6489], ["O", 0.944, 0.8081, 0.7229], ["O", 0.4355, 0.0973, 0.8062], ["Hf", 0.8418, 0.0835, 0.8293], ["O", 0.6861, 0.1165, 0.8306], ["Hf", 0.3186, 0.656, 0.803], ["O", 0.3248, 0.1263, 0.963], ["O", 0.7598, 0.9465, 0.8618], ["O", 0.6738, 0.8518, 0.6191], ["O", 0.1552, 0.8035, 0.9648], ["O", 0.1365, 0.6742, 0.9225], ["P", 0.6628, 0.9314, 0.7717], ["O", 0.4405, 0.0619, 0.6757], ["Hf", 0.9927, 0.7234, 0.9039], ["O", 0.9308, 0.7786, 0.6752], ["O", 0.657, 0.8315, 0.9643], ["O", 0.2455, 0.358, 0.9616], ["O", 0.4703, 0.845, 0.7115], ["O", 0.2864, 0.0368, 0.7156], ["O", 0.901, 0.2263, 0.7926], ["O", 0.5475, 0.1687, 0.7216], ["O", 0.5053, 0.8308, 0.775], ["O", 0.8263, 0.3951, 0.8412], ["O", 0.8538, 0.97, 0.922], ["O", 0.598, 0.3589, 0.8637], ["O", 0.9836, 0.5773, 0.8749], ["P", 0.7955, 0.2405, 0.7754], ["Hf", 0.3397, 0.887, 0.8741], ["O", 0.1729, 0.7417, 0.7184], ["O", 0.5215, 0.393, 0.8177], ["O", 0.7109, 0.8997, 0.7445], ["P", 0.4196, 0.4357, 0.8284], ["O", 0.4004, 0.6965, 0.6522], ["Hf", 0.9694, 0.7328, 0.6354], ["O", 0.8272, 0.1615, 0.9621], ["O", 0.4399, 0.3913, 0.9251], ["O", 0.1429, 0.5366, 0.8212], ["O", 0.1739, 0.9359, 0.8119], ["O", 0.6767, 0.0815, 0.7669], ["O", 0.3314, 0.8403, 0.8184], ["O", 0.6454, 0.003, 0.9022], ["Hf", 0.7462, 0.2697, 0.7105], ["P", 0.3748, 0.4531, 0.9446], ["O", 0.0794, 0.2431, 0.6149], ["O", 0.8489, 0.3163, 0.7474], ["P", 0.6282, 0.8987, 0.8791], ["O", 0.884, 0.7563, 0.8744], ["O", 0.4389, 0.2743, 0.6933], ["O", 0.7311, 0.3071, 0.6705], ["O", 0.3292, 0.2102, 0.6192], ["Hf", 0.1441, 0.2144, 0.867], ["O", 0.2515, 0.564, 0.6132], ["P", 0.4777, 0.2338, 0.8795], ["O", 0.576, 0.7541, 0.8926], ["P", 0.3121, 0.9519, 0.802], ["O", 0.7724, 0.1158, 0.7048], ["O", 0.0338, 0.0582, 0.9596], ["O", 0.7634, 0.1093, 0.6197], ["O", 0.4781, 0.5644, 0.6174], ["O", 0.0294, 0.5354, 0.9641], ["O", 0.6268, 0.3095, 0.9602], ["Hf", 0.3755, 0.5842, 0.8856], ["O", 0.7187, 0.7605, 0.6976], ["O", 0.0148, 0.04, 0.8422], ["O", 0.4108, 0.5419, 0.8081], ["O", 0.5132, 0.8847, 0.8595], ["O", 0.5418, 0.2451, 0.9083], ["P", 0.7278, 0.3988, 0.6464], ["O", 0.8694, 0.5322, 0.6491], ["Hf", 0.39, 0.8785, 0.6551], ["P", 0.3597, 0.5679, 0.6341], ["O", 0.8747, 0.6715, 0.8264], ["O", 0.0337, 0.896, 0.9241], ["O", 0.3021, 0.915, 0.7707], ["O", 0.7136, 0.3012, 0.7887], ["O", 0.2756, 0.6773, 0.8729], ["O", 0.4665, 0.1097, 0.8622], ["Hf", 0.6541, 0.4754, 0.9385], ["O", 0.1852, 0.4103, 0.8775], ["O", 0.1944, 0.1492, 0.6686], ["O", 0.5305, 0.0074, 0.9618], ["O", 0.9768, 0.2467, 0.8522], ["O", 0.349, 0.5511, 0.9265], ["Hf", 0.3821, 0.3078, 0.6546], ["O", 0.506, 0.5318, 0.9643], ["O", 0.8056, 0.6819, 0.6144], ["O", 0.0653, 0.6807, 0.6068], ["O", 0.4263, 0.9393, 0.6181], ["O", 0.3602, 0.9567, 0.9113], ["O", 0.7698, 0.5607, 0.7049], ["Hf", 0.4508, 0.1032, 0.9402], ["P", 0.4259, 0.1361, 0.7014], ["Hf", 0.3317, 0.7958, 0.7435], ["O", 0.146, 0.8566, 0.8699], ["Hf", 0.1227, 0.8611, 0.6998], ["O", 0.3373, 0.2253, 0.8791], ["P", 0.0058, 0.0179, 0.9286], ["Hf", 0.0421, 0.4555, 0.8548], ["O", 0.3049, 0.4401, 0.6535], ["P", 0.1565, 0.6728, 0.9536], ["Hf", 0.6661, 0.9099, 0.7037]]}, "structure_after_r2scan": {"lattice_angstrom": [[9.567, 5.524, 0.0], [-9.567, 5.524, 0.0], [0.0, 0.0, 48.354]], "sites_fractional": [["Ga", 0.0078, 0.5202, 0.5798], ["Ga", 0.1604, 0.8182, 0.5778], ["Ga", 0.0054, 0.9905, 0.5783], ["Ga", 0.1571, 0.3253, 0.5813], ["Ga", 0.3289, 0.6536, 0.5789], ["Ga", 0.3314, 0.1693, 0.5832], ["Ga", 0.4991, 0.5064, 0.5807], ["Ga", 0.6695, 0.8335, 0.5811], ["Ga", 0.4919, 0.9914, 0.5828], ["Ga", 0.6743, 0.3344, 0.5809], ["Ga", 0.8275, 0.6657, 0.5777], ["Ga", 0.8305, 0.165, 0.5817], ["N", 0.1772, 0.6648, 0.5631], ["N", 0.3276, 0.998, 0.5693], ["N", 0.1671, 0.1638, 0.5667], ["N", 0.3273, 0.4868, 0.5663], ["N", 0.4983, 0.8278, 0.5686], ["N", 0.5043, 0.3366, 0.5702], ["N", 0.6617, 0.6678, 0.5659], ["N", 0.839, 0.0011, 0.5679], ["N", 0.6601, 0.1602, 0.5683], ["N", 0.8338, 0.5009, 0.5663], ["N", 0.9989, 0.8259, 0.5643], ["N", 0.9944, 0.3389, 0.5693], ["Ga", 0.168, 0.6662, 0.5245], ["Ga", 0.3328, 0.0004, 0.5277], ["Ga", 0.1675, 0.1668, 0.5267], ["Ga", 0.3323, 0.4978, 0.5264], ["Ga", 0.4996, 0.8327, 0.5274], ["Ga", 0.5005, 0.334, 0.5278], ["Ga", 0.6656, 0.6671, 0.5261], ["Ga", 0.8342, 0.0002, 0.527], ["Ga", 0.6654, 0.1653, 0.5274], ["Ga", 0.8337, 0.5001, 0.5262], ["Ga", 0.9999, 0.8327, 0.5251], ["Ga", 0.9994, 0.3345, 0.5276], ["N", 0.0, 0.5, 0.5133], ["N", 0.1667, 0.8333, 0.5133], ["N", 0.0, 0.0, 0.5133], ["N", 0.1667, 0.3333, 0.5133], ["N", 0.3333, 0.6667, 0.5133], ["N", 0.3333, 0.1667, 0.5133], ["N", 0.5, 0.5, 0.5133], ["N", 0.6667, 0.8333, 0.5133], ["N", 0.5, 0.0, 0.5133], ["N", 0.6667, 0.3333, 0.5133], ["N", 0.8333, 0.6667, 0.5133], ["N", 0.8333, 0.1667, 0.5133], ["Ga", 0.0, 0.5, 0.4728], ["Ga", 0.1667, 0.8333, 0.4728], ["Ga", 0.0, 0.0, 0.4728], ["Ga", 0.1667, 0.3333, 0.4728], ["Ga", 0.3333, 0.6667, 0.4728], ["Ga", 0.3333, 0.1667, 0.4728], ["Ga", 0.5, 0.5, 0.4728], ["Ga", 0.6667, 0.8333, 0.4728], ["Ga", 0.5, 0.0, 0.4728], ["Ga", 0.6667, 0.3333, 0.4728], ["Ga", 0.8333, 0.6667, 0.4728], ["Ga", 0.8333, 0.1667, 0.4728], ["N", 0.1667, 0.6667, 0.4596], ["N", 0.3333, 1.0, 0.4596], ["N", 0.1667, 0.1667, 0.4596], ["N", 0.3333, 0.5, 0.4596], ["N", 0.5, 0.8333, 0.4596], ["N", 0.5, 0.3333, 0.4596], ["N", 0.6667, 0.6667, 0.4596], ["N", 0.8333, 1.0, 0.4596], ["N", 0.6667, 0.1667, 0.4596], ["N", 0.8333, 0.5, 0.4596], ["N", 0.0, 0.8333, 0.4596], ["N", 1.0, 0.3333, 0.4596], ["Ga", 0.1667, 0.6667, 0.4191], ["Ga", 0.3333, 1.0, 0.4191], ["Ga", 0.1667, 0.1667, 0.4191], ["Ga", 0.3333, 0.5, 0.4191], ["Ga", 0.5, 0.8333, 0.4191], ["Ga", 0.5, 0.3333, 0.4191], ["Ga", 0.6667, 0.6667, 0.4191], ["Ga", 0.8333, 1.0, 0.4191], ["Ga", 0.6667, 0.1667, 0.4191], ["Ga", 0.8333, 0.5, 0.4191], ["Ga", 0.0, 0.8333, 0.4191], ["Ga", 1.0, 0.3333, 0.4191], ["N", 0.0, 0.5, 0.4059], ["N", 0.1667, 0.8333, 0.4059], ["N", 0.0, 0.0, 0.4059], ["N", 0.1667, 0.3333, 0.4059], ["N", 0.3333, 0.6667, 0.4059], ["N", 0.3333, 0.1667, 0.4059], ["N", 0.5, 0.5, 0.4059], ["N", 0.6667, 0.8333, 0.4059], ["N", 0.5, 0.0, 0.4059], ["N", 0.6667, 0.3333, 0.4059], ["N", 0.8333, 0.6667, 0.4059], ["N", 0.8333, 0.1667, 0.4059], ["Ga", 0.0, 0.5, 0.3654], ["Ga", 0.1667, 0.8333, 0.3654], ["Ga", 0.0, 0.0, 0.3654], ["Ga", 0.1667, 0.3333, 0.3654], ["Ga", 0.3333, 0.6667, 0.3654], ["Ga", 0.3333, 0.1667, 0.3654], ["Ga", 0.5, 0.5, 0.3654], ["Ga", 0.6667, 0.8333, 0.3654], ["Ga", 0.5, 0.0, 0.3654], ["Ga", 0.6667, 0.3333, 0.3654], ["Ga", 0.8333, 0.6667, 0.3654], ["Ga", 0.8333, 0.1667, 0.3654], ["N", 0.1667, 0.6667, 0.3522], ["N", 0.3333, 1.0, 0.3522], ["N", 0.1667, 0.1667, 0.3522], ["N", 0.3333, 0.5, 0.3522], ["N", 0.5, 0.8333, 0.3522], ["N", 0.5, 0.3333, 0.3522], ["N", 0.6667, 0.6667, 0.3522], ["N", 0.8333, 1.0, 0.3522], ["N", 0.6667, 0.1667, 0.3522], ["N", 0.8333, 0.5, 0.3522], ["N", 0.0, 0.8333, 0.3522], ["N", 1.0, 0.3333, 0.3522], ["H", 0.3333, 1.0, 0.3311], ["H", 0.1667, 0.1667, 0.3311], ["H", 0.3333, 0.5, 0.3311], ["H", 0.5, 0.8333, 0.3311], ["H", 0.6667, 0.6667, 0.3311], ["H", 0.6667, 0.1667, 0.3311], ["H", 0.8333, 0.5, 0.3311], ["H", 0.0, 0.8333, 0.3311], ["H", 1.0, 0.3333, 0.3311], ["Ga", 0.0012, 0.5018, 0.0016], ["Ga", 0.1653, 0.8351, 0.0023], ["Ga", 0.0026, 0.0085, 0.9972], ["Ga", 0.1763, 0.3386, 0.9987], ["Ga", 0.3297, 0.673, 0.0008], ["Ga", 0.3325, 0.1648, 0.9993], ["Ga", 0.5021, 0.5081, 0.0026], ["Ga", 0.6673, 0.8337, 0.0009], ["Ga", 0.5039, 0.0011, 0.9997], ["Ga", 0.6642, 0.3322, 0.9982], ["Ga", 0.8311, 0.6654, 0.9991], ["Ga", 0.8358, 0.1698, 0.9995], ["N", 0.1644, 0.6685, 0.0156], ["N", 0.3361, 0.0001, 0.0134], ["N", 0.169, 0.17, 0.0125], ["N", 0.3339, 0.5074, 0.0135], ["N", 0.499, 0.8346, 0.0136], ["N", 0.4989, 0.3359, 0.0124], ["N", 0.6697, 0.6698, 0.0145], ["N", 0.837, 0.0033, 0.013], ["N", 0.668, 0.1702, 0.013], ["N", 0.8312, 0.4973, 0.0128], ["N", 0.997, 0.8381, 0.0117], ["N", 0.0067, 0.3355, 0.012], ["Ga", 0.1666, 0.6668, 0.0547], ["Ga", 0.3344, 0.0001, 0.0536], ["Ga", 0.1666, 0.1668, 0.053], ["Ga", 0.3327, 0.5009, 0.0538], ["Ga", 0.4997, 0.8337, 0.0537], ["Ga", 0.5001, 0.333, 0.0532], ["Ga", 0.6677, 0.6677, 0.0541], ["Ga", 0.8346, 0.0006, 0.0531], ["Ga", 0.6669, 0.1674, 0.0532], ["Ga", 0.8324, 0.4993, 0.0532], ["Ga", 0.9986, 0.8344, 0.0529], ["Ga", 0.0012, 0.3332, 0.053], ["N", 0.0, 0.5, 0.0669], ["N", 0.1667, 0.8333, 0.0669], ["N", 0.0, 0.0, 0.0669], ["N", 0.1667, 0.3333, 0.0669], ["N", 0.3333, 0.6667, 0.0669], ["N", 0.3333, 0.1667, 0.0669], ["N", 0.5, 0.5, 0.0669], ["N", 0.6667, 0.8333, 0.0669], ["N", 0.5, 0.0, 0.0669], ["N", 0.6667, 0.3333, 0.0669], ["N", 0.8333, 0.6667, 0.0669], ["N", 0.8333, 0.1667, 0.0669], ["Ga", 0.0, 0.5, 0.1074], ["Ga", 0.1667, 0.8333, 0.1074], ["Ga", 0.0, 0.0, 0.1074], ["Ga", 0.1667, 0.3333, 0.1074], ["Ga", 0.3333, 0.6667, 0.1074], ["Ga", 0.3333, 0.1667, 0.1074], ["Ga", 0.5, 0.5, 0.1074], ["Ga", 0.6667, 0.8333, 0.1074], ["Ga", 0.5, 0.0, 0.1074], ["Ga", 0.6667, 0.3333, 0.1074], ["Ga", 0.8333, 0.6667, 0.1074], ["Ga", 0.8333, 0.1667, 0.1074], ["N", 0.1667, 0.6667, 0.1207], ["N", 0.3333, 1.0, 0.1207], ["N", 0.1667, 0.1667, 0.1207], ["N", 0.3333, 0.5, 0.1207], ["N", 0.5, 0.8333, 0.1207], ["N", 0.5, 0.3333, 0.1207], ["N", 0.6667, 0.6667, 0.1207], ["N", 0.8333, 1.0, 0.1207], ["N", 0.6667, 0.1667, 0.1207], ["N", 0.8333, 0.5, 0.1207], ["N", 0.0, 0.8333, 0.1207], ["N", 1.0, 0.3333, 0.1207], ["Ga", 0.1667, 0.6667, 0.1611], ["Ga", 0.3333, 1.0, 0.1611], ["Ga", 0.1667, 0.1667, 0.1611], ["Ga", 0.3333, 0.5, 0.1611], ["Ga", 0.5, 0.8333, 0.1611], ["Ga", 0.5, 0.3333, 0.1611], ["Ga", 0.6667, 0.6667, 0.1611], ["Ga", 0.8333, 1.0, 0.1611], ["Ga", 0.6667, 0.1667, 0.1611], ["Ga", 0.8333, 0.5, 0.1611], ["Ga", 0.0, 0.8333, 0.1611], ["Ga", 1.0, 0.3333, 0.1611], ["N", 0.0, 0.5, 0.1744], ["N", 0.1667, 0.8333, 0.1744], ["N", 0.0, 0.0, 0.1744], ["N", 0.1667, 0.3333, 0.1744], ["N", 0.3333, 0.6667, 0.1744], ["N", 0.3333, 0.1667, 0.1744], ["N", 0.5, 0.5, 0.1744], ["N", 0.6667, 0.8333, 0.1744], ["N", 0.5, 0.0, 0.1744], ["N", 0.6667, 0.3333, 0.1744], ["N", 0.8333, 0.6667, 0.1744], ["N", 0.8333, 0.1667, 0.1744], ["Ga", 0.0, 0.5, 0.2148], ["Ga", 0.1667, 0.8333, 0.2148], ["Ga", 0.0, 0.0, 0.2148], ["Ga", 0.1667, 0.3333, 0.2148], ["Ga", 0.3333, 0.6667, 0.2148], ["Ga", 0.3333, 0.1667, 0.2148], ["Ga", 0.5, 0.5, 0.2148], ["Ga", 0.6667, 0.8333, 0.2148], ["Ga", 0.5, 0.0, 0.2148], ["Ga", 0.6667, 0.3333, 0.2148], ["Ga", 0.8333, 0.6667, 0.2148], ["Ga", 0.8333, 0.1667, 0.2148], ["N", 0.1667, 0.6667, 0.2281], ["N", 0.3333, 1.0, 0.2281], ["N", 0.1667, 0.1667, 0.2281], ["N", 0.3333, 0.5, 0.2281], ["N", 0.5, 0.8333, 0.2281], ["N", 0.5, 0.3333, 0.2281], ["N", 0.6667, 0.6667, 0.2281], ["N", 0.8333, 1.0, 0.2281], ["N", 0.6667, 0.1667, 0.2281], ["N", 0.8333, 0.5, 0.2281], ["N", 0.0, 0.8333, 0.2281], ["N", 1.0, 0.3333, 0.2281], ["H", 0.3333, 1.0, 0.2492], ["H", 0.1667, 0.1667, 0.2492], ["H", 0.3333, 0.5, 0.2492], ["H", 0.5, 0.8333, 0.2492], ["H", 0.6667, 0.6667, 0.2492], ["H", 0.6667, 0.1667, 0.2492], ["H", 0.8333, 0.5, 0.2492], ["H", 0.0, 0.8333, 0.2492], ["H", 1.0, 0.3333, 0.2492], ["O", 0.0486, 0.9506, 0.6152], ["O", 0.6429, 0.9724, 0.6605], ["O", 0.2084, 0.8549, 0.6596], ["Hf", 0.0863, 0.1085, 0.6391], ["O", 0.7875, 0.5641, 0.9065], ["O", 0.0922, 0.1511, 0.9076], ["O", 0.746, 0.3521, 0.6172], ["Hf", 0.7045, 0.9979, 0.942], ["O", 0.2561, 0.6582, 0.7608], ["P", 0.7491, 0.9982, 0.6368], ["O", 0.8849, 0.0289, 0.6519], ["O", 0.7901, 0.6224, 0.9628], ["Hf", 0.7962, 0.5653, 0.8587], ["Hf", 0.0081, 0.8747, 0.8413], ["O", 0.2908, 0.6857, 0.9631], ["O", 0.4577, 0.5427, 0.8547], ["O", 0.262, 0.3324, 0.8318], ["Hf", 0.6162, 0.2649, 0.8254], ["O", 0.7457, 0.9522, 0.7961], ["P", 0.8586, 0.7595, 0.7004], ["O", 0.6057, 0.4067, 0.6486], ["O", 0.977, 0.871, 0.719], ["O", 0.435, 0.1152, 0.8043], ["Hf", 0.8388, 0.1001, 0.8297], ["O", 0.684, 0.1362, 0.8302], ["Hf", 0.3111, 0.6773, 0.7995], ["O", 0.3281, 0.1284, 0.9626], ["O", 0.7573, 0.9615, 0.8617], ["O", 0.6915, 0.8662, 0.6192], ["O", 0.1429, 0.7981, 0.9649], ["O", 0.1307, 0.6753, 0.9222], ["P", 0.6613, 0.95, 0.7715], ["O", 0.4614, 0.097, 0.6738], ["Hf", 0.9961, 0.7382, 0.9034], ["O", 0.9541, 0.8142, 0.6724], ["O", 0.6565, 0.8373, 0.9641], ["O", 0.246, 0.3658, 0.9614], ["O", 0.4756, 0.8762, 0.7066], ["O", 0.3332, 0.0536, 0.7184], ["O", 0.9048, 0.245, 0.7936], ["O", 0.5917, 0.1975, 0.7194], ["O", 0.5029, 0.8595, 0.7743], ["O", 0.823, 0.4146, 0.8399], ["O", 0.8546, 0.9755, 0.9221], ["O", 0.5942, 0.3798, 0.8626], ["O", 0.9831, 0.5952, 0.8734], ["P", 0.8032, 0.2603, 0.7754], ["Hf", 0.3375, 0.9066, 0.8717], ["O", 0.178, 0.7808, 0.7145], ["O", 0.5116, 0.4131, 0.8164], ["O", 0.7036, 0.9085, 0.7444], ["P", 0.4105, 0.4569, 0.8268], ["O", 0.4182, 0.7063, 0.6532], ["Hf", 0.9805, 0.7415, 0.635], ["O", 0.8262, 0.1629, 0.9622], ["O", 0.4393, 0.3912, 0.9262], ["O", 0.1391, 0.5575, 0.8189], ["O", 0.1732, 0.9594, 0.8124], ["O", 0.6886, 0.104, 0.7651], ["O", 0.3275, 0.8593, 0.8179], ["O", 0.6522, 0.0264, 0.9021], ["Hf", 0.7898, 0.294, 0.7096], ["P", 0.3754, 0.4584, 0.9443], ["O", 0.0976, 0.254, 0.6162], ["O", 0.868, 0.34, 0.7481], ["P", 0.6268, 0.9194, 0.8791], ["O", 0.8825, 0.7721, 0.8748], ["O", 0.4569, 0.2954, 0.6968], ["O", 0.7545, 0.3154, 0.6693], ["O", 0.3229, 0.2041, 0.6212], ["Hf", 0.1403, 0.2347, 0.8668], ["O", 0.2652, 0.5693, 0.615], ["P", 0.4748, 0.2532, 0.8781], ["O", 0.5691, 0.7747, 0.8929], ["P", 0.3079, 0.9711, 0.8013], ["O", 0.8054, 0.1342, 0.705], ["O", 0.0352, 0.0673, 0.9596], ["O", 0.7769, 0.1237, 0.619], ["O", 0.4976, 0.5844, 0.6164], ["O", 0.0286, 0.5311, 0.9638], ["O", 0.6295, 0.3162, 0.9593], ["Hf", 0.3699, 0.6034, 0.8847], ["O", 0.7421, 0.7964, 0.6954], ["O", 0.0123, 0.0601, 0.8425], ["O", 0.4009, 0.5624, 0.8063], ["O", 0.5156, 0.9101, 0.8592], ["O", 0.5405, 0.2559, 0.9062], ["P", 0.7453, 0.4072, 0.6463], ["O", 0.8771, 0.5472, 0.6512], ["Hf", 0.4099, 0.8945, 0.6572], ["P", 0.3801, 0.5793, 0.6348], ["O", 0.8718, 0.692, 0.8262], ["O", 0.0436, 0.9141, 0.9233], ["O", 0.2901, 0.9289, 0.7704], ["O", 0.7168, 0.3186, 0.7875], ["O", 0.2733, 0.6977, 0.8712], ["O", 0.4594, 0.1299, 0.8599], ["Hf", 0.6563, 0.4843, 0.9383], ["O", 0.1803, 0.4305, 0.8767], ["O", 0.2079, 0.1299, 0.6716], ["O", 0.5293, 0.0136, 0.9609], ["O", 0.9709, 0.2647, 0.8522], ["O", 0.3514, 0.5548, 0.9254], ["Hf", 0.3982, 0.3047, 0.6569], ["O", 0.5062, 0.5403, 0.9641], ["O", 0.8151, 0.6862, 0.6143], ["O", 0.0713, 0.68, 0.6071], ["O", 0.4461, 0.9504, 0.6197], ["O", 0.3607, 0.9676, 0.9095], ["O", 0.8077, 0.6107, 0.7059], ["Hf", 0.4548, 0.1133, 0.9387], ["P", 0.4605, 0.1617, 0.7022], ["Hf", 0.3301, 0.83, 0.7401], ["O", 0.1415, 0.8721, 0.8696], ["Hf", 0.1525, 0.9198, 0.6953], ["O", 0.3357, 0.2481, 0.8784], ["P", 0.0085, 0.0308, 0.9284], ["Hf", 0.039, 0.4745, 0.8528], ["O", 0.3357, 0.4486, 0.6537], ["P", 0.1508, 0.6716, 0.9533], ["Hf", 0.6762, 0.9303, 0.7039]]}, "definitions": "The barrier for holes is the channel's valence edge less the insulator's, and that for electrons is the insulator's conduction edge less the channel's. By our own rule, the glass's valence edge passes over one filled level for every 20 anions, which in oxides usually puts it 0.2 to 0.7 eV under the highest, and with nitrogen can put it further. Its conduction edge passes over up to as many empty levels that are spread over fewer than ten atoms.", "run_times": ["r²SCAN and HSE06 on the channel's crystal (4 atoms): 11 s on 16 vCPUs (Intel Xeon).", "melt, quench and vibrations of the glass with PET-MAD, 6 runs (96 atoms): 1,953 to 2,842 s each on 4 vCPUs (AMD EPYC).", "r²SCAN relaxation of the glass in the DFT code, 6 runs (96 atoms): 174 to 412 s each on 16 vCPUs (AMD EPYC, Intel Xeon).", "levels of the glass in the DFT code, once with HSE06 and twice with dielectric-dependent PBE0, 6 runs (96 atoms): 383 to 641 s each on 16 vCPUs (AMD EPYC, Intel Xeon).", "melt and quench of the insulator on the channel with PET-MAD, 10 runs (289 atoms): 849 to 1,989 s each on 16 vCPUs (AMD EPYC, Intel Xeon).", "r²SCAN relaxation of the stack in the DFT code, 10 runs (379 atoms): 580 to 1,267 s each on 16 vCPUs (Intel Xeon)."]}